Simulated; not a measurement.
{"formula": "SrNb5Se8", "space_group": "C2/m", "property": "surface energy and work function", "of": {"face": "(2 0 -1)", "termination": "half a plane of Sr, with Se at 1.03 Å beneath it as cut"}, "method": {"name": "r²SCAN on a slab", "program": "dft"}, "notes": ["The cut leaves half of one plane on each side, and a face that ends in a whole plane can have very different values.", "The cut breaks 12.5 Sr–Se (3.20 to 3.52 Å) and 5.0 Nb–Se (2.86 Å) bonds per nm², for the two new faces together.", "The slab is bare and stoichiometric. A learned potential (PET-OMat) chose its cut and starting positions, from which r²SCAN relaxed it."], "caution": "Some of these results are doubtful; see the notes after them.", "values": {"surface_energy_J_per_m2": null, "work_function_eV": null}, "structure": {"cell": {"a": 18.331, "b": 3.543, "c": 9.366, "beta": 104.69}, "sites": [["Sr", "2a", 0, 0, 0], ["Nb", "2d", 0, 0.5, 0.5], ["Nb", "4i", 0.1403, 0, 0.486], ["Nb", "4i", 0.2125, 0, 0.8773], ["Se", "4i", 0.0744, 0, 0.689], ["Se", "4i", 0.2603, 0, 0.3408], ["Se", "4i", 0.3544, 0, 0.9988], ["Se", "4i", 0.4223, 0, 0.7045]], "relaxed_in": "r²SCAN", "starting_structure": "a calculated one from the Materials Project", "slab": {"atoms": 56, "thickness_A": 14.7, "surface_cell": {"a": 3.54, "b": 22.64, "gamma": 90.0}}}, "ground_state": {"method": "r²SCAN", "program": "dft", "energy_above_hull_meV_per_atom": 110, "magnetic_order": "antiferromagnetic", "kind_of_order_is_decided_in_this_method": false}, "notes_on_the_results": {"notes": ["More than 3.5 Å below the face, neighbouring atoms move 1.0 Å against each other as the slab relaxes, so it may no longer be a piece of this crystal. So its figures are unreliable, and none is given as a value.", "The remaining notes are on the crystal's structure and ground state.", "The magnetic order is undecided, since the lowest states are too close to rank with confidence. DFT often gives a metal weak moments that the real one lacks, so this one's may not be real."], "on_the_method": {"known_error": "None applies, since it gives no value."}}, "run_times": {"this_property": ["The learned potential PET-OMat, first guess at the structure, which DFT may not use (28 atoms): 9 s on 4 vCPUs (AMD EPYC).", "The learned potential PET-OMat, screening and relaxations of candidate slabs, 3 runs (at most 96 atoms): from 79 s (1 face) to 4.2 min (9 faces) on 16 vCPUs (AMD EPYC), summing to 7.8 min.", "r²SCAN relaxation in a fixed cell, 6 runs (spin-polarised, cell with vacuum): from 4.8 min (28 atoms, 44 k-points, 7 steps) to 22 min (56 atoms, 22 k-points, 10 steps) on 16 vCPUs (AMD EPYC), summing to 74 min.", "r²SCAN single point, 9 runs: from 2.0 min (28 atoms, 432 k-points) to 8.4 min (56 atoms, 48 k-points, spin-polarised, cell with vacuum) on 16 vCPUs (AMD EPYC), summing to 44 min.", "Together these used 33 vCPU-hours.", "These runs were for 5 cuts of its faces together."]}}